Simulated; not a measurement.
{"formula": "PbCu2SiS4", "space_group": "P3_221", "property": "spin–orbit splittings at the band edges", "method": {"name": "r²SCAN with spin–orbit coupling", "program": "dft", "known_error": "In our tests on 11 semiconductors with no atom heavier than tellurium, r²SCAN's split-off energies were typically 5% under the measured ones (in Carrier and Wei, arXiv:cond-mat/0403409), while its gaps are usually too narrow, and its spin splittings have had only one test against measurement (Sakano et al., arXiv:1205.3005)."}, "notes": ["The bands, and so the gap, were made self-consistent with spin–orbit coupling, with no atom moved.", "Coordinates of k are in the reciprocal axes of the conventional cell.", "The remaining notes are on the crystal's structure and ground state.", "r²SCAN puts Cu's and Ag's filled d levels too high, so such a compound's gap is typically 0.6 to 1.1 eV too narrow, and can close.", "With spin–orbit coupling a gap in r²SCAN is usually too narrow, so it needn't be nearer the real one than the gap without."], "caution": "Some of these results are doubtful; see the notes after them.", "values": {"r²SCAN_gap_without_the_coupling_eV": 1.56, "r²SCAN_gap_with_the_coupling_eV": 0.76, "valence_top_at": "near k = (0, 0, 0.42)", "conduction_bottom_at": "H", "valence_spin_splitting_meV": 8, "valence_spin_splitting_coefficient_α_eV_Å": 0.12, "conduction_spin_splitting_meV": 590}, "measured": ["Measured on Cu2PbSiS4 (α, trigonal): band gap 1.69 eV."], "structure": {"cell": {"a": 6.056, "c": 15.127}, "sites": [["Pb", "3a", 0.4683, 0, "2/3"], ["Cu", "6c", 0.0873, 0.4298, 0.5776], ["Si", "3b", 0.2787, 0, "1/6"], ["S", "6c", 0.028, 0.5082, 0.9445], ["S", "6c", 0.0959, 0.7698, 0.5019]], "relaxed_in": "r²SCAN", "starting_structure": "a calculated one from the Materials Project"}, "ground_state": {"method": "r²SCAN", "program": "dft", "energy_above_hull_meV_per_atom": 17, "magnetic_order": "none"}, "notes_on_the_results": {"notes": ["r²SCAN's gap with the coupling, 0.76 eV, is well under HSE06's with spin–orbit coupling, 1.44, which can make the spin splittings many times too large.", "Without the coupling, neither edge is a threefold level that lies clear of the other bands, so no split-off energy is given.", "Spins at the valence edge: the band's two branches lie 8.2 meV apart. The edge lies 0.035 Å⁻¹ from A, where time reversal makes them meet, and 2.3 meV higher than the band there. Near A they part by 2αk, with a linear coefficient α of 0.12 eV Å along [0 0 1] and under 0.05 across it. The spins point towards the point or away from it, in a radial pattern, one way where k lies along [0 0 1] and the other way where it lies across that. Their component along any one axis makes up at most 84% of their squared length, with each direction of k weighted by its splitting squared. Rashba's pattern makes up 0% of the spins' squared length, with the same weights.", "Spins at the conduction edge: the band's two branches lie 592 meV apart. The edge is a valley away from the k-points at which time reversal makes them meet, so it has no linear coefficient. Of such points the band comes nearest to the edge at L, 301 meV higher, near which its branches part by 2αk, with α of 1.58 eV Å roughly along [2 1 0], 1.36 along [0 1 0], and next to nothing at right angles to both."]}, "run_times": {"this_property": ["r²SCAN+SOC single point with band energies (24 atoms, 36 k-points, with a search for the band edges over many further k-points): 1.7 min on 16 vCPUs (AMD EPYC)."]}}